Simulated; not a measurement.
{"formula": "V5Se2S2", "space_group": "C2/m", "property": "magnetic ground state among collinear orders", "method": {"name": "r²SCAN", "program": "dft", "known_error": "On metals of V to Ni other than oxides and halides in our tests, it told rightly whether a magnet has a net moment or is an antiferromagnet in 82 of 96, made strong magnets' net moments 14% too large on average, and gave moments to 13 of 22 that have no magnetic order. Its competing phases and elements may have used any of our builds. Put on one zero, their energies agreed within 0.13 meV per atom in nine of ten, but about one magnetic run in fifty ended in another state."}, "notes": ["The moments are spins alone, and a site's is that within a sphere whose radius is about 0.4 of its atom's shortest bond.", "A label such as V1 counts that element's sites, in the structure's order.", "Plain r²SCAN's moments in the antiferromagnetic metals that we tested were about right where the measured ones are large, but 1 to 2 μB too high where those are about 2 μB or less. Plain r²SCAN also gives moments, small or large, to many metals that have no magnetic order.", "r²SCAN's large moments on V made several metals' volumes over 5% too large in our tests."], "caution": "Some of these results are doubtful; see the notes after them.", "values": {"magnetic_order": "antiferromagnetic", "kind_of_order_is_decided_in_this_method": true, "net_moment_μB_per_formula_unit": 0.0, "site_moments_μB": {"V1": [1.62, -1.62], "V2": [1.98, -1.98], "V3": [1.9, -1.9]}, "list_of_orders": [{"order": "the ground state's order (spins opposed in all of the V1–V3 pairs at 2.73 Å, all of the V1–V2 pairs at 2.73 Å, all of the V3–V3 pairs at 3.18 Å, none of the V1–V3 pairs at 4.49 Å, all of the V2–V3 pairs at 4.53 Å, none at 4.57 Å and all at 4.80 Å)", "energy_meV_per_magnetic_atom": -181}, {"order": "spins opposed in half of the V1–V3 pairs at 2.73 Å, half of the V1–V2 pairs at 2.73 Å, all of the V3–V3 pairs at 3.18 Å, half of the V1–V3 pairs at 4.49 Å, none of the V2–V3 pairs at 4.53 Å, all at 4.57 Å and all at 4.80 Å", "energy_meV_per_magnetic_atom": -45}, {"order": "spins opposed in half of the V1–V3 pairs at 2.73 Å, half of the V1–V2 pairs at 2.73 Å, all of the V3–V3 pairs at 3.18 Å, half of the V1–V3 pairs at 4.49 Å, all of the V2–V3 pairs at 4.53 Å, none at 4.57 Å and none at 4.80 Å", "energy_meV_per_magnetic_atom": -12.4}, {"order": "spins opposed in all of the V1–V3 pairs at 2.73 Å, all of the V1–V2 pairs at 2.73 Å, none of the V3–V3 pairs at 3.18 Å, all of the V1–V3 pairs at 4.49 Å, none of the V2–V3 pairs at 4.53 Å, none at 4.57 Å and none at 4.80 Å", "energy_meV_per_magnetic_atom": 0}]}, "structure": {"cell": {"a": 12.967, "b": 3.516, "c": 9.103, "beta": 133.08}, "sites": [["V", "2a", 0, 0, 0], ["V", "4i", 0.3112, 0, 0.6975], ["V", "4i", 0.3813, 0, 0.0777], ["Se", "4i", 0.0626, 0, 0.3463], ["S", "4i", 0.2564, 0, 0.1873]], "relaxed_in": "r²SCAN", "starting_structure": "a calculated one, made by putting other elements into a structure from the Materials Project or the Crystallography Open Database and relaxing it with the learned potential PET-OMat"}, "ground_state": {"method": "r²SCAN", "program": "dft", "energy_above_hull_meV_per_atom": 83}, "notes_on_the_results": {"notes": ["By their coarse meshes of k-points, the list's energies can be several meV off.", "Spins are opposed in all of the V1–V3 pairs at 2.73 Å and in all of the V1–V2 pairs at 2.73 Å. The spins form alternating (010) layers, 1.8 Å apart.", "This is the lowest state found from 42 collinear starts. The list's distances and energies, per V, are from rougher runs with fewer k-points, on one structure close to the final one. With the two compared states relaxed and with the full k-points, this state lies 149 meV per V below the state that parallel spins led to. Some spins of a parallel start turned over by themselves, so there is no relaxed parallel state to compare with. The list leaves out further states, from −5.7 up.", "The ground state's bands, in r²SCAN, touch or overlap only slightly, and that functional can close a real gap."]}}